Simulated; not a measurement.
{"formula": "Ag4Sn", "space_group": "I4/m", "property": "relaxed structure and formation energy", "method": {"name": "r²SCAN", "program": "dft", "known_error": "On alloys and other crystals with few anions or none in our tests, it missed measured formation enthalpies by 0.05 eV per atom and volumes by 1.5% on average."}, "notes": ["A learned potential took the relaxation's first steps, and DFT finished it. No distortion of lower symmetry was looked for, except any that an order of spins or orbitals brings, so the crystal may be unstable against one.", "The values with spin–orbit coupling rest on a further run, with no atom moved. All the others leave it out.", "The hull is built from a list of measured and predicted phases of these elements, in the same method. Most of those were relaxed by a learned potential and then loosely by DFT, which in a few left the potential's cell as it was.", "In our tests the cohesive energies of 22 transition metals missed by 0.4 eV per atom on average, and a compound carries its elements' errors in proportion.", "The states at the Fermi level are averaged over about 0.1 eV.", "The formation energy is relative to fcc Ag and grey Sn.", "Our list of phases has no other structure of this formula, so none was compared.", "r²SCAN puts grey tin, the reference for Sn, about 0.1 eV per atom too far below white tin, the metal (against the real difference in Mehl et al., arXiv:2010.07168). So a metal's formation energy can be about 0.1 eV too high for each Sn atom, as our fit to measured intermetallics also finds, with a wide scatter. That changes its energy above the hull only where elemental Sn is a competing phase."], "values": {"formation_energy_eV_per_atom": 0.026, "energy_above_hull_meV_per_atom": 26, "cohesive_energy_eV_per_atom": 2.92, "band_gap_eV": 0.0, "states_at_fermi_level_per_eV_per_atom": 0.26, "unenhanced_sommerfeld_coefficient_mJ_per_K2_per_mol_of_atoms": 0.61, "density_g_per_cm3": 9.89, "volume_Å3_per_atom": 18.47, "magnetic_order": "none", "formation_energy_with_spin_orbit_eV_per_atom": 0.028, "band_gap_with_spin_orbit_eV": 0.0, "states_at_fermi_level_with_spin_orbit_per_eV_per_atom": 0.26, "dimensions_of_bonding": 3, "is_polar": false, "nearest_neighbours_Å": {"Ag–Ag": 2.91, "Ag–Sn": 2.92}, "neighbours": {"Ag": "9 Ag at 2.91 to 2.99 Å and 3 Sn (1 at 2.92 and 2 at 3.00 Å) [cuboctahedron]", "Sn": "12 Ag (4 at 2.92 and 8 at 3.00 Å) [cuboctahedron]"}, "lowest_mixture_of_other_formulas": [{"formula": "Ag", "share_of_atoms": 0.8}, {"formula": "Sn", "share_of_atoms": 0.2}], "energy_above_that_mixture_meV_per_atom": 26}, "measured": ["Measured on Ag4Sn (Mg type (hP2), P63/mmc): density 10 g/cm³."], "structure": {"cell": {"a": 6.59, "c": 4.254}, "sites": [["Ag", "8h", 0.1955, 0.3977, 0], ["Sn", "2a", 0, 0, 0]], "relaxed_in": "r²SCAN", "before_relaxation": {"source": "a calculated one, made by putting other elements into a structure from the Materials Project or the Crystallography Open Database and relaxing it with the learned potential PET-OMat", "space_group": "I4/m", "cell": {"a": 6.746, "c": 4.196}, "sites": [["Ag", "8h", 0.1952, 0.3993, 0], ["Sn", "2a", 0, 0, 0]]}}, "notes_on_the_results": {"notes": ["The relaxed crystal is itself among the listed phases, one from OQMD.", "No lower state came from starting with parallel spins."]}, "run_times": {"relaxation_and_ground_state": ["The learned potential PET-MAD, first guess at the structure, which DFT may not use (5 atoms): 18 s on 4 vCPUs (AMD EPYC).", "r²SCAN single point, 5 runs (5 atoms): from 5 s (360 k-points, light settings) to 26 s (360 k-points, spin-polarised, light settings) on 4 vCPUs (Intel Xeon), summing to 82 s.", "r²SCAN relaxation (5 atoms, 384 k-points, 6 steps): 51 s on 4 vCPUs (Intel Xeon).", "r²SCAN relaxation (5 atoms, 1,215 k-points, 6 steps): 16 s on 16 vCPUs (AMD EPYC).", "r²SCAN single point with band energies (5 atoms, 500 k-points, bands at 366 k-points): 35 s on 4 vCPUs (Intel Xeon).", "r²SCAN single point with density of states (5 atoms, 7×7×7 k-mesh, 14×14×14 k-mesh for the density of states): 25 s on 4 vCPUs (Intel Xeon).", "r²SCAN+SOC single point with density of states (5 atoms, 7×7×7 k-mesh, 14×14×14 k-mesh for the density of states): 52 s on 16 vCPUs (AMD EPYC).", "Together these used 32 vCPU-minutes."]}}